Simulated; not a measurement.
{"formula": "Sr7H12Br2", "space_group": "P-6", "property": "Seebeck coefficient against doping and temperature", "of": {"carriers": "holes"}, "method": {"name": "Boltzmann equation at a constant relaxation time, on HSE06's bands with spin–orbit coupling, as our own script fitted them to its levels and r²SCAN's", "program": "The DFT code and BoltzTraP2 26.3.1", "known_error": "In our only tests with gaps over 1 eV in r²SCAN, on three oxides and TiCoSb, whose gaps reach 2.2 eV, it fell short of all 14 measured coefficients, typically by a third. Our checks add no k-points between the lines that a note describes, so a value can occasionally be off by several times what they show, above all where many bands cross near an edge, as in a supercell."}, "notes": ["Each mass is that of one parabolic band with as many holes and the same conductivity or Seebeck coefficient.", "While one sign of carrier conducts, the coefficient depends on how the relaxation time changes with energy, and not on its length. The second set of values has scattering in proportion to the density of states, which in doped crystals missed measurements by more, nearly always falling short, and sometimes had the wrong sign.", "Doping only moves the Fermi level in the static crystal's bands, which is crude at 10²¹ per cm³. Phonon drag and polarons are left out, and whether the crystal can be so doped or so heated isn't calculated.", "The remaining notes are on the crystal's structure and ground state.", "The gap in r²SCAN is typically 20 to 30% too narrow, by our tests."], "caution": "Some of these results are doubtful; see the notes after them.", "values": {"net_doping_per_cm3": [1e+18, 1e+19, 1e+20, 1e+21], "seebeck_coefficient_microvolt_per_K": {"300 K": [674, 476, 282, 106], "600 K": [752, 553, 356, 164], "900 K": [791, 592, 394, 199]}, "seebeck_coefficient_with_scattering_by_density_of_states_microvolt_per_K": {"300 K": [608, 411, 224, 95], "600 K": [722, 524, 328, 151], "900 K": [770, 572, 374, 183]}, "seebeck_coefficient_by_axis_microvolt_per_K": {"a": {"300 K": [623, 425, 231, 54], "600 K": [701, 503, 306, 122], "900 K": [756, 558, 361, 176]}, "c": {"300 K": [686, 488, 293, 114], "600 K": [759, 561, 363, 168], "900 K": [795, 596, 398, 201]}}, "conductivity_over_relaxation_time_1e18_per_ohm_m_s": {"300 K": [0.009, 0.09, 0.88, 7.7], "600 K": [0.0077, 0.077, 0.76, 7.2], "900 K": [0.007, 0.07, 0.7, 6.7]}, "conductivity_over_relaxation_time_by_axis_1e18_per_ohm_m_s": {"a": {"300 K": [0.0026, 0.026, 0.24, 1.4], "600 K": [0.0015, 0.015, 0.14, 1.0], "900 K": [0.0011, 0.011, 0.11, 0.9]}, "c": {"300 K": [0.022, 0.22, 2.2, 20], "600 K": [0.02, 0.2, 2.0, 19], "900 K": [0.019, 0.19, 1.9, 18]}}, "fermi_level_below_the_valence_band_top_eV": {"300 K": [-0.14, -0.08, -0.01, 0.08], "600 K": [-0.33, -0.21, -0.09, 0.05], "900 K": [-0.54, -0.36, -0.18, 0.02]}, "conductivity_mass_in_electron_masses": {"300 K": [3.1, 3.1, 3.2, 3.6], "600 K": [3.7, 3.7, 3.7, 3.9], "900 K": [4.0, 4.0, 4.0, 4.2]}, "seebeck_mass_in_electron_masses": {"300 K": [4.0, 4.0, 4.1, 3.9], "600 K": [3.7, 3.7, 3.7, 3.5], "900 K": [3.3, 3.3, 3.3, 3.2]}, "highest_power_factor_over_relaxation_time_1e10_W_per_m_K2_s": {"300 K": 10, "600 K": 19, "900 K": 27}, "doping_at_that_power_factor_per_cm3": {"300 K": 5e+20, "600 K": 9e+20, "900 K": 1e+21}, "seebeck_coefficient_at_that_power_factor_microvolt_per_K": {"300 K": 160, "600 K": 170, "900 K": 199}, "gap_of_these_bands_eV": 4.75}, "structure": {"cell": {"a": 10.047, "c": 4.003}, "sites": [["Sr", "1a", 0, 0, 0], ["Sr", "3j", 0.4079, 0.1001, 0], ["Sr", "3k", 0.1098, 0.7169, 0.5], ["H", "3j", 0.121, 0.2746, 0], ["H", "3j", 0.4236, 0.3622, 0], ["H", "3k", 0.0501, 0.4396, 0.5], ["H", "3k", 0.2135, 0.1088, 0.5], ["Br", "1c", "1/3", "2/3", 0], ["Br", "1f", "2/3", "1/3", 0.5]], "relaxed_in": "r²SCAN", "starting_structure": "a calculated one from the Materials Project"}, "ground_state": {"method": "r²SCAN", "program": "dft", "energy_above_hull_meV_per_atom": 0, "magnetic_order": "none"}, "notes_on_the_results": {"notes": ["The bands are r²SCAN's, corrected by a fit to HSE06's own levels at 36 k-points. Near the edges the fit misses a point that is left out of it by about 3 meV, on average.", "The bands have a gap of 4.75 eV, against a gap of 4.24 eV in r²SCAN with spin–orbit coupling.", "Within 0.3 eV of their top, the valence bands have maxima at Γ (one valley), at Γ (one valley, 0.05 eV lower), at K (2 valleys, in one spin–orbit branch, 0.17 eV lower) and at K (one valley, in one spin–orbit branch, 0.18 eV lower). Valleys with a barrier of under 15 meV between them count as one. Where the coupling parts the spins, a valley that is named for a point may lie beside it. Where two bands cross, the interpolation can make the crossing look like a valley.", "The sums count the calculated bands' states within 1.2 eV of the band edges, with BoltzTraP2's limit on the Fermi function's argument (fd._FD_XMAX) set to 60. For the second set, our script finds the mean squared velocity at each energy in bins of 0.005 meV, on up to eight randomly shifted k-meshes.", "BoltzTraP2 interpolated the bands from 394 k-points that symmetry leaves distinct, and misses further points near the edges by about 1 meV. The crystal's lattice planes lie up to 8.7 Å apart, so each k-point near a band edge was put on a line of 16 across the zone, at right angles to those planes. As a check, the sums were repeated with lines of half as many, with other random shifts. That changes the given tables of Seebeck coefficients and conductivities by 1% or less, with a coefficient's size taken as at least 86 μV/K and at most 500.", "The values without an axis are for grains of all orientations side by side. It can conduct under 5% as well in the plane of a and b as it does at best, so the coefficient there is of little use.", "The highest power factor is sought among the dopings of 10¹⁷ to 10²¹ per cm³ that give the coefficient the carriers' own sign, and leave the Fermi level within 0.5 eV of the gap. At 900 K it is still rising at one of those limits."]}, "run_times": {"this_property": ["r²SCAN+SOC single point with band energies, 4 runs (21 atoms, 54 k-points): from 13 s (bands at 4 k-points) to 53 s (bands at 104 k-points) on 16 vCPUs (AMD EPYC), summing to 1.8 min.", "Gaussian-process model of a hybrid's correction to the bands, 3 runs: 1 s each on 4 vCPUs (AMD EPYC), summing to 3 s.", "HSE06+SOC single point with band energies, 2 runs (21 atoms, 16 k-points, light settings): 3.9 min (bands at 12 k-points) and 6.3 min (bands at 18 k-points) on 16 vCPUs (AMD EPYC).", "r²SCAN+SOC single point with band energies, 3 runs (21 atoms, 54 k-points): from 2.1 min to 2.5 min (both of those: bands at 104 k-points) on 16 vCPUs (Intel Xeon), summing to 6.9 min.", "BoltzTraP2, band interpolation and Boltzmann transport, 2 runs (21 atoms, 34 bands): 33 s (118 irreducible k-points) and 36 s (394 irreducible k-points) on 4 vCPUs (AMD EPYC).", "BoltzTraP2, band interpolation and search for valleys (21 atoms, 34 bands, 87 irreducible k-points): 4 s on 4 vCPUs (AMD EPYC).", "Together these used 5.1 vCPU-hours."]}}